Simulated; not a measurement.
{"formula": "AgCuHgGeS4", "space_group": "I-4", "property": "point defect", "of": {"defect": "Ag on Hg's site"}, "method": {"name": "r²SCAN supercell at one k-point, searched from several starting structures in PBEsol, corrected for its size, and set against HSE06's band edges", "program": "VASP 6.6.1, with our DFT code for the band edges and the permittivity, and pydefect 0.10.1 for the correction", "known_error": "This sort of defect wasn't checked systematically, but donors' levels deeper than 0.1 eV were 0.4 eV from measured ones on average, and anion vacancies' 0.6 eV; formation energies were 0.5 eV off for Schottky and Frenkel pairs, nearly all in halides, and a like calculation of neutral oxygen vacancies was 0.8 eV off."}, "notes": ["Charges from +1 to −3 were calculated, in a supercell of 48 atoms whose images lie 10.4 Å apart. There, at one mean-value k-point, away from Γ, VASP relaxed 13 defect structures with PBEsol, and then, with r²SCAN, the best at each charge that the defect held. A relaxation stops, often at its first step in the second functional, once it is predicted to gain under 4 meV more in the first or 8 meV in the second, and that gain is counted. One that runs out of steps may have up to 50 meV left. The size correction (after Kumagai and Oba) uses a static permittivity of 11.8 to 16.1 by axis, from our DFT code's perturbation theory with r²SCAN. That functional gives this crystal a direct gap of only 0.28 eV, so the permittivity is a rough one, from a coarse k-mesh that avoids the points of high symmetry.", "Where Ag has a partly filled d or f shell, its levels are less sure, since r²SCAN misplaces such a shell.", "Only the nearest neighbours are listed, so longer bonds may be left out.", "The remaining notes are on the crystal's structure and ground state.", "r²SCAN puts Cu's and Ag's filled d levels too high, so such a compound's gap is typically 0.6 to 1.1 eV too narrow, and can close."], "structure": {"cell": {"a": 5.632, "c": 10.804}, "sites": [["Ag", "2a", 0, 0, 0], ["Cu", "2b", 0, 0, 0.5], ["Hg", "2c", 0, 0.5, 0.25], ["Ge", "2d", 0, 0.5, 0.75], ["S", "8g", 0.2051, 0.2579, 0.6237]], "relaxed_in": "r²SCAN", "starting_structure": "a calculated one from the Open Quantum Materials Database"}, "values": {"host_band_gap_eV": 1.04, "stable_charges": [0, -1], "transition_levels": [{"charges": "0/-1", "above_valence_band_eV": 0.04, "below_conduction_band_eV": 0.99, "kind": "shallow acceptor"}], "formation_energy_with_fermi_level_at_valence_band_top_eV": {"0": 0.85, "-1": 0.9}, "formation_energy_with_fermi_level_in_mid_gap_eV": 0.38, "growth_for_these_energies": {"favours_the_defect": "most", "chemical_potentials_from_elements_at_0_K_eV": {"Ag": -0.1, "Hg": 0.0}, "in_equilibrium_with": ["the phases into which the crystal would decompose, in its place", "solid Ag₂HgGeS₄ from the Materials Project", "solid HgS from the Materials Project", "solid Cu₅Ge₂S₇ (structure by analogy)"]}, "opposite_growth": {"chemical_potentials_from_elements_at_0_K_eV": {"Ag": -0.11, "Hg": 0.0}, "in_equilibrium_with": ["the phases into which the crystal would decompose, in its place", "elemental Hg", "solid Cu₂HgGeS₄ from the Materials Project", "solid HgS from the Materials Project", "solid GeS₂ from the Materials Project"], "adds_to_formation_energy_eV": 0.01}}, "ground_state": {"method": "r²SCAN", "program": "our DFT code", "energy_above_hull_meV_per_atom": 6, "magnetic_order": "none"}, "notes_on_the_results": {"notes": ["Aligned by the mean electrostatic potential, HSE06's valence-band top lies 0.58 eV below r²SCAN's, and its conduction-band bottom 0.17 eV above r²SCAN's, whose gap is 0.28 eV with the supercell's settings. These values leave out spin–orbit coupling, which narrows the ground state's gap by 0.03 eV. Unless it is said below, a deep level stays put while those edges move, so its depth changes by that edge's shift.", "The level (0/−1) is shallow: no deeper state of its hole was found by a search that began in PBEsol, and a hydrogen-like model with a calculated band mass of 0.69 free-electron masses binds it by roughly 0.045 eV.", "At a charge of −1, it has 4 S at 2.55 Å, where Hg had 4 S at 2.59 Å.", "These energies put the crystal 6 meV per atom above its competing phases of other formulas, which is within the functional's error, so it is taken as level with them, which narrows the chemical potentials' range or fixes them.", "With the Fermi level less than 0.14 eV below the conduction-band bottom its energy is below zero, so it would form until it had pushed the Fermi level back."]}, "run_times": {"this_property": ["Our DFT code, r²SCAN single point (8 atoms, 4×4×4 k-mesh): 8 s on 4 vCPUs (Intel Xeon Platinum 8488C).", "Our DFT code, HSE06 single point with band energies (8 atoms, 5×5×5 k-mesh, bands at 1 k-point): 70 s on 16 vCPUs (AMD EPYC).", "Our DFT code, r²SCAN single point with band energies (8 atoms, 5×5×5 k-mesh, bands at 4 k-points): 10 s on 4 vCPUs (AMD EPYC).", "Our DFT code, r²SCAN DFPT permittivity and Born charges with their ground state (8 atoms, 4×4×4 k-mesh): 6.6 min on 4 vCPUs (AMD EPYC).", "Our DFT code, r²SCAN DFPT Γ-point phonons with their ground state (8 atoms, 4×4×4 k-mesh): 6.0 min on 16 vCPUs (AMD EPYC).", "pydefect, finite-size charge corrections, 12 runs: 1 to 2 s each on 4 vCPUs (AMD EPYC), summing to 21 s.", "Its runs, timed or not, include those on the perfect crystal, and any on an element, but not those behind its hull of competing phases."]}}